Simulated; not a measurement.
{"step": "SiHF2* → SiF2* + H*", "face": "CoSi₂(110)", "about": "Part of a network of reactions for the thermal atomic layer deposition of CoSi2 on itself. The slab was cut from the crystal at rev-vdW-DF2's lattice (a = 5.349 Å), and is 7.6 Å thick, with its lowest 60% of atoms held and Co and Si outermost. In rev-vdW-DF2 its surface energy is 16% above that of the lowest face that was tried, (111), at chemical potentials midway between those of the film's equilibria with its two neighbouring solids. In rev-vdW-DF2's tests of this slab with Cl, CO and an adatom, a finer k-mesh than the energies' moved an energy of adsorption by up to 0.03 eV (1.8%), a wider cell (where the site was the same) by 0.02 eV (1.3%), and more held layers by 0.03 eV (1.8%), where the percentages are of those energies' mean size.", "method": "Plane-wave PAW DFT in our DFT code. rev-vdW-DF2 made the structures and vibrations, from starts that learned potentials proposed, and r²SCAN+rVV10, optB88-vdW and RPBE are single points on those structures. optB88-vdW is close kin to rev-vdW-DF2, so their agreement shows little, and RPBE has no dispersion, so it binds large fragments too weakly. A star marks what is adsorbed. Each fragment is alone in its cell on a clean face, where a film that grows is crowded and rough. Energies are electronic, with no zero-point energy unless they say so. The slab is Co30Si60, with its lowest 54 atoms held, in a cell of 1.21 nm² by 25 Å, with a dipole correction. Its k-mesh is 2×2 shifted for structures and 3×3 shifted for energies, which are extrapolated from a Gaussian smearing of 0.2 eV. Each energy had a search for lower electronic states. rev-vdW-DF2's also tested for a magnet, and the other methods have spin only where it found one. Wavenumbers are with the slab held still, so by the reduced mass the stretch of a bond to one of its atoms is too low, by up to about half where that atom is much the lighter. Reactants and products are each at their lowest found, and apart, from runs that aren't among those timed here. Atoms count as bonded within 1.22 times the sum of their covalent radii plus 0.1 Å, and hollows of different stacking aren't told apart.", "search": "The learned potential PET-MAD began 18 scans and 40 guesses with the bonds half made, and refined the lowest, which it also tried at 24 other places. Another learned potential climbed from 32 copies of the lowest tops. DFT tried 2 of the lowest paths, and a lower one may exist. Moves between sites and conformers are taken to be faster than the step. One calculator jumped between all these structures, which is the likely cause of any warning on its trajectory's energy.", "known_errors": ["Against 15 barriers of small molecules on Ru, Rh, Ir and NiAl, derived from measurements (three are those of functionals that match molecular beams, one of them RPBE), the mean absolute error was 0.41 eV (46% of the mean size) in rev-vdW-DF2, 0.50 (55%) in r²SCAN+rVV10, 0.35 (39%) in optB88-vdW and 0.16 (18%) in RPBE. On average rev-vdW-DF2 put the 7 from the gas 0.56 eV (77%) too low, the 5 splittings on the surface 0.29 eV (31%) too low and the 3 recombinations 0.28 eV (22%) too high. In rev-vdW-DF2, 29 differences between them of over 0.2 eV (0.87 on average) were 58% off, and 86% had the right sign. So rev-vdW-DF2 missed our pass mark (0.2 eV and 25%, with differences under 50% off and 85% right in sign). RPBE met it. Trends between faces are barely tested. No measured case had a halogen, a precursor or a large ligand, or was on Mo or a silicide.", "A random 162 steps were searched again on PET-MAD alone, about three times as hard and from another seed. In rev-vdW-DF2 its top was over 0.1 eV lower (about 14% of a typical barrier) in 24, and that much higher in 11. Only 10 of the lower ones were converged saddles that lead to the products, and those were at most 0.5 eV lower.", "As a test of the program alone, VASP made r²SCAN+rVV10 single points on the same structures for 1099 steps of smaller fragments without spin. Its barriers differed from our DFT code's by a mean 0.004 eV (0.6% of their mean size), and by at most 0.03."], "outcome": "The top is a saddle that was converged on DFT's forces, with a negative curvature along its mode. DFT relaxations from its two sides gave the structures before and after it. Those could stop at 0.05 eV/Å, so either may be a shelf and no true minimum.", "top_above_the_reactants_eV": {"rev-vdW-DF2": 0.11, "r²SCAN+rVV10": 0.11, "optB88-vdW": 0.13, "RPBE": 0.12, "range": "0.02 eV, 17% of their mean size (0.02 eV without RPBE)"}, "reaction_energy_eV": {"rev-vdW-DF2": 0.06, "r²SCAN+rVV10": 0.02, "optB88-vdW": 0.08, "RPBE": 0.1, "range": "0.08 eV, of values near zero (0.06 eV without RPBE)", "signs": "too near zero to tell"}, "rates": {"about": "By transition-state theory, at kT/h over the highest in free energy of the top and the two sides, with no tunnelling, diffusion or count of equivalent paths. Where two fragments meet, a constant is per site, and is to be multiplied by both coverages. The adsorbate's atoms vibrate harmonically on a rigid slab, with imaginary modes and those under 50 cm⁻¹ raised to that, which understates the entropy of what is loosely bound.", "°C": [200, 300, 400], "forward": {"rev-vdW-DF2_zero_point_change_to_the_top_eV": -0.06, "rev-vdW-DF2_prefactor_over_the_top_at_300_°C_per_s": "1.3e+13", "log10_rate_constant_per_s": {"rev-vdW-DF2": [12.6, 12.7, 12.9], "r²SCAN+rVV10": [12.6, 12.7, 12.8], "optB88-vdW": [12.3, 12.5, 12.7], "RPBE": [12.5, 12.6, 12.8], "range": [0.3, 0.2, 0.2], "range_without_RPBE": [0.3, 0.2, 0.2]}}, "backward": {"rev-vdW-DF2_zero_point_change_to_the_top_eV": -0.04, "rev-vdW-DF2_prefactor_over_the_top_at_300_°C_per_s": "6.5e+12", "log10_rate_constant_per_s": {"rev-vdW-DF2": [12.6, 12.7, 12.8], "r²SCAN+rVV10": [12.2, 12.4, 12.5], "optB88-vdW": [12.6, 12.6, 12.7], "RPBE": [12.9, 13.0, 13.0], "range": [0.7, 0.6, 0.5], "range_without_RPBE": [0.4, 0.3, 0.3]}}}, "in_rev-vdW-DF2": {"apart": {"SiHF2*": "Si to 1 Co and 1 Si; H to 1 Co", "SiF2*": "Si to 1 Co and 1 Si", "H*": "H to 1 Co and 1 Si"}, "along_the_path": {"before": {"eV_against_the_top_on_the_structures_mesh": -0.11, "parting_Si2–H3_Å": 1.7, "bonded": "Si to 1 Co and 1 Si; H to 1 Co"}, "top": {"eV_against_the_top_on_the_structures_mesh": 0.0, "parting_Si2–H3_Å": 2.25, "bonded": "Si to 1 Co and 1 Si; H to 1 Co"}, "after": {"eV_against_the_top_on_the_structures_mesh": -0.03, "parting_Si2–H3_Å": 2.66, "bonded": "Si to 1 Co and 1 Si; H to 1 Co and 1 Si"}}, "at_the_top": {"bonds_to_the_slab_Å": {"Si2–Co(s)": [2.18], "Si2–Si(s)": [2.38], "H3–Co(s)": [1.53]}, "own_bonds_Å": {"F1–Si2": 1.6, "Si2–F4": 1.6}, "bader_charge_e": -0.05, "bader_charges_e": {"F1": -0.86, "Si2": 1.85, "H3": -0.2, "F4": -0.85}, "work_function_eV": {"clean": 5.09, "with_it": 5.33}, "d_band_centre_of_the_bonded_atoms_when_clean_eV": -1.17, "largest_move_of_a_slab_atom_Å": 0.19, "wavenumbers_cm-1": "417i 53 97 110 178 208 273 379 427 834 867 1795", "structure_Å": "F1 0.00 0.00 2.72; Si2 0.84 1.11 1.93; H3 2.98 0.67 1.38; F4 1.27 2.12 3.10; Co(s) 2.07 0.82 0.16; Si(s) 0.01 2.30 0.04"}}, "run_times": ["a search for a fragment's poses with the learned potential PET-MAD (94 atoms): 834 s on 16 vCPUs (AMD EPYC).", "a search for a step's saddles with the learned potential PET-MAD (94 atoms): 1,302 s on 16 vCPUs (AMD EPYC).", "rev-vdW-DF2 search for a saddle and its ends in our DFT code, with the learned potential PET-MAD choosing the steps (94 atoms): 1,152 s on 16 vCPUs (Intel Xeon).", "rev-vdW-DF2 relaxation of a slab in our DFT code (90 atoms): 25 s on 16 vCPUs (AMD EPYC).", "rev-vdW-DF2 single point on a slab in our DFT code, with a search for lower electronic states, 3 runs (90 to 94 atoms): 59 to 470 s each on 16 vCPUs (AMD EPYC, Intel Xeon).", "r²SCAN+rVV10 single point on a slab in our DFT code, with a search for lower electronic states, 2 runs (90 to 94 atoms): 132 to 564 s each on 16 vCPUs (AMD EPYC, Intel Xeon).", "optB88-vdW single point on a slab in our DFT code, with a search for lower electronic states, 2 runs (90 to 94 atoms): 45 to 154 s each on 16 vCPUs (AMD EPYC, Intel Xeon).", "RPBE single point on a slab in our DFT code, with a search for lower electronic states, 2 runs (90 to 94 atoms): 32 to 38 s each on 16 vCPUs (AMD EPYC).", "searches for saddles and their ends with a learned potential, and not DFT (94 atoms): 19 s on one shared H100.", "rev-vdW-DF2 force constants of an adsorbate by finite differences in our DFT code (94 atoms): 394 s on 16 vCPUs (AMD EPYC)."]}